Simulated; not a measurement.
{"step": "Ru(CH3C(O)CHC(CH2)O)(acac)(CO)2* → Ru(acac)(CO)2* + CH3C(O)CHC(CH2)O*", "covered_by": "Si*, 25 in the cell, or 15.7 a nm²", "abbreviations": {"acac": "acetylacetonate, C5H7O2"}, "face": "Ru(0001)", "about": "Part of a network of reactions for the thermal atomic layer deposition of Ru on itself. The slab was cut from the crystal at rev-vdW-DF2's lattice (a = 2.711, c = 4.276 Å), and is 6.4 Å thick, with its lowest 50% of atoms held. In rev-vdW-DF2's tests of this slab with Cl, CO and an adatom, a finer k-mesh than the energies' moved an energy of adsorption by up to 0.01 eV (0.5%), a wider cell (where the site was the same) by 0.01 eV (0.6%), and more held layers by 0.07 eV (3.3%), where the percentages are of those energies' mean size.", "method": "Plane-wave PAW DFT in our DFT code. rev-vdW-DF2 made the structures and vibrations, from starts that learned potentials proposed, and r²SCAN+rVV10, optB88-vdW and RPBE are single points on those structures. optB88-vdW is close kin to rev-vdW-DF2, so their agreement shows little. RPBE has no dispersion, so it binds large fragments too weakly, to the slab and to each other. A star marks what is adsorbed. Energies are electronic, with no zero-point energy unless they say so. PET-MAD ran with D3 dispersion. The slab is Ru100, with its lowest 50 atoms held, in a cell of 1.59 nm² by 27.5 Å, with a dipole correction. Its k-mesh is 2×2 shifted for structures and 3×3 shifted for energies, which are extrapolated from a Gaussian smearing of 0.2 eV. Each energy had a search for lower electronic states. rev-vdW-DF2's also tested for a magnet, and the other methods have spin only where it found one. In a bond or a structure the slab's atoms are marked (s) and the layer's (l), and z is from the slab's highest atom under the layer alone. Atoms count as bonded within 1.22 times the sum of their covalent radii plus 0.1 Å, and hollows of different stacking aren't told apart. Wavenumbers are with the slab held still, so by the reduced mass the stretch of a bond to one of its atoms is too low, by up to about half where that atom is much the lighter. The layer is held still too, so the stretch of a heavy atom's bond to one of its light atoms can be several times too low. The layer serves as the surface. Its atoms stay near their places in the lowest arrangement found in which all touch the slab, and none of the slab's moves by over about 1.8 Å. Each energy is taken against that layer alone. Whatever the equation names is added to the whole layer. Whether such a layer would form, or last at a process's temperature, isn't tested here. Each reactant and product is at its lowest found, in a cell of its own with the whole layer.", "the_layer_alone_in_rev-vdW-DF2": {"copies_by_their_bonds": {"Si to 3 Ru": 23, "no bond to the slab": 2}, "contacts_of_bonding_length_between_copies": {"Si–Si": 59}}, "search": "The learned potential PET-MAD began 32 scans, and refined the lowest. DFT tried 2 of its lowest paths, and a lower one may exist. Moves between sites are taken to be faster than the step.", "known_errors": ["Against 15 barriers of small molecules on Ru, Rh, Ir and NiAl, derived from measurements (three are those of functionals that match molecular beams, one of them RPBE), the mean absolute error was 0.41 eV (46% of the mean size) in rev-vdW-DF2, 0.50 (55%) in r²SCAN+rVV10, 0.35 (39%) in optB88-vdW and 0.16 (18%) in RPBE. On average rev-vdW-DF2 put the 7 from the gas 0.56 eV (77%) too low, the 5 splittings on the surface 0.29 eV (31%) too low and the 3 recombinations 0.28 eV (22%) too high. In rev-vdW-DF2, 29 differences between them of over 0.2 eV (0.87 on average) were 58% off, and 86% had the right sign. So rev-vdW-DF2 missed our pass mark (0.2 eV and 25%, with differences under 50% off and 85% right in sign). RPBE met it. Trends between faces are barely tested. No measured case had a halogen, a precursor or a large ligand, or was on Mo or a silicide.", "In all 26 whole reactions that were checked against tabulated enthalpies (of metal halides, carbonyls and RuO₄), all four methods put the way from the gaseous precursor to the film too far uphill, by a mean 1.6 to 1.9 eV a molecule (47% to 57% of the mean size). Their spread doesn't show this error, and how it's shared among the steps is unknown.", "That check is of clean faces. Among spectators only two values were checked, water's binding among O on Ru and CO's barrier to burning among O on Rh (with 0.44 of a layer, against the measured 0.5), and the mean absolute error was 0.18 eV (20% of the mean size) in rev-vdW-DF2, 0.33 (37%) in r²SCAN+rVV10, 0.18 (21%) in optB88-vdW and 0.27 (30%) in RPBE. These are too few for a pass.", "A lower arrangement may exist. A fragment that is no step's reactant has seldom had such a start.", "Of 161 random states and tops on covered faces, a search twice as long from another seed found one lower by over 0.1 eV for 29 (18%), by 1.12 eV at most, and only a higher one for 25. It found one for 1 of the 2 that had none.", "In 14 random cases with no spin in the narrower cells, VASP's r²SCAN+rVV10 gave the saddles' heights over their two ends within 0.008 eV of this program's on average (1.0% of their mean size), and 0.04 eV at worst."], "outcome": "On the lowest proposed path DFT found no saddle, and its start relaxed straight to the products. The top is no stationary point: DFT relaxed it with its reacting coordinates held where PET-MAD's path was highest, and with springs on any other bond within the adsorbate that was about to part.", "top_above_the_reactants_eV": {"covered": {"rev-vdW-DF2": 0.49, "r²SCAN+rVV10": 0.24, "optB88-vdW": 0.63, "RPBE": 0.93, "range": "0.69 eV, 121% of their mean size (0.39 eV without RPBE)"}}, "top_above_the_products_eV": {"covered": {"rev-vdW-DF2": 2.44, "r²SCAN+rVV10": 2.47, "optB88-vdW": 2.43, "RPBE": 3.27, "range": "0.84 eV, 32% of their mean size (0.04 eV without RPBE)"}}, "reaction_energy_eV": {"covered": {"rev-vdW-DF2": -1.95, "r²SCAN+rVV10": -2.23, "optB88-vdW": -1.8, "RPBE": -2.35, "range": "0.55 eV, 26% of their mean size (0.43 eV without RPBE)", "signs": "agree"}, "clean": {"rev-vdW-DF2": -0.63, "r²SCAN+rVV10": -0.58, "optB88-vdW": -0.45, "RPBE": -0.52}}, "rates": {"about": "By transition-state theory, at kT/h over the highest in free energy of the top and the two sides, with no tunnelling, diffusion or count of equivalent paths. Where two fragments meet, a constant is per site, and is to be multiplied by both coverages. The adsorbate's atoms vibrate harmonically on a rigid slab, with imaginary modes and those under 50 cm⁻¹ raised to that, which understates the entropy of what is loosely bound. They leave out the layer's own vibrations and the entropy of its arrangements.", "°C": [200, 300, 400], "forward": {"rev-vdW-DF2_zero_point_change_to_the_top_eV": -0.07, "rev-vdW-DF2_prefactor_over_the_top_at_300_°C_per_s": "4.9e+11", "log10_rate_constant_per_s": {"rev-vdW-DF2": [7.2, 8.0, 8.5], "r²SCAN+rVV10": [9.9, 10.2, 10.5], "optB88-vdW": [5.7, 6.8, 7.5], "RPBE": [2.6, 4.2, 5.3], "range": [7.3, 6.0, 5.2], "range_without_RPBE": [4.2, 3.4, 3.0]}}, "backward": {"rev-vdW-DF2_zero_point_change_to_the_top_eV": -0.05, "rev-vdW-DF2_prefactor_over_the_top_at_300_°C_per_s": "1.4e+11", "log10_rate_constant_per_s": {"rev-vdW-DF2": [-14.3, -9.9, -6.8], "r²SCAN+rVV10": [-14.7, -10.2, -7.0], "optB88-vdW": [-14.2, -9.8, -6.7], "RPBE": [-23.2, -17.2, -13.0], "range": [9.0, 7.4, 6.3], "range_without_RPBE": [0.5, 0.4, 0.3]}}}, "in_rev-vdW-DF2": {"apart": {"Ru(CH3C(O)CHC(CH2)O)(acac)(CO)2*": "Ru to 3 Si; C to 1 Si (×2); O to 1 Si (×3)", "Ru(acac)(CO)2*": "Ru to 3 Si; O to 1 Si", "CH3C(O)CHC(CH2)O*": "C to 1 Si (×3); O to 1 Si (×2)"}, "along_the_path": {"top": {"eV_against_the_top_on_the_structures_mesh": 0.0, "parting_Ru1–O14_Å": 2.97, "bonded": "Ru to 2 Si; C to 1 Si (×5); O to 1 Si (×3)"}, "after": {"eV_against_the_top_on_the_structures_mesh": -0.94, "parting_Ru1–O14_Å": 4.31, "bonded": "Ru to 3 Si; C to 1 Si (×5); O to 1 Si (×3)"}}, "at_the_top": {"bonds_to_the_slab_Å": {"Ru1–Si(l)": [2.34, 2.85], "C2–Si(l)": [2.07], "O6–Si(l)": [1.76], "C7–Si(l)": [1.98], "C9–Si(l)": [2.06], "O14–Si(l)": [1.69], "C19–Si(l)": [2.01], "O20–Si(l)": [1.71], "C21–Si(l)": [1.97]}, "own_bonds_Å": {"C2–C5": 1.45, "C5–O6": 1.34, "C5–C7": 1.47, "C7–C9": 1.54, "C9–C10": 1.51, "C9–O14": 1.43, "C15–C19": 1.51, "Ru1–O20": 2.2, "C19–O20": 1.49, "C19–C21": 1.53, "C21–C23": 1.53, "C23–C24": 1.51, "C23–O28": 1.22, "Ru1–C29": 1.84, "C29–O30": 1.16, "Ru1–C31": 1.87, "C31–O32": 1.16}, "bader_charge_e": -4.74, "bader_charges_e": {"Ru1": 0.4, "C2": -0.46, "C5": 0.59, "O6": -1.33, "C7": -0.52, "C9": 0.01, "C10": 0.03, "O14": -1.31, "C15": 0.02, "C19": -0.15, "O20": -1.3, "C21": -0.6, "C23": 0.99, "C24": -0.03, "O28": -1.1, "C29": 0.92, "O30": -1.12, "C31": 0.9, "O32": -1.12}, "work_function_eV": {"the_layer_alone": 5.03, "with_it": 4.62}, "wavenumbers_cm-1": "23 58 66 79 91 95 101 105 116 144 162 168 176 181 186 193 219 221 250 251 263 266 304 309 327 359 361 373 385 401 422 439 456 469 478 496 516 534 536 591 606 625 629 651 662 667 738 755 797 817 858 884 921 934 939 944 991 995 1020 1029 1047 1066 1079 1115 1123 1136 1162 1231 1260 1323 1327 1341 1354 1392 1400 1411 1414 1420 1429 1435 1686 1922 1972 2861 2908 2931 2938 2962 2984 3002 3003 3006 3021 3026 3042 3055", "structure_Å": "Ru1 0.00 0.00 3.88; C2 -2.04 -5.86 3.69; H3 -1.11 -6.20 4.16; H4 -2.92 -6.38 4.10; C5 -2.13 -4.42 3.63; O6 -0.98 -3.82 3.27; C7 -3.41 -3.74 3.44; H8 -4.23 -4.30 3.91; C9 -3.69 -2.22 3.45; C10 -4.31 -1.74 4.75; H11 -5.27 -2.25 4.92; H12 -3.63 -1.95 5.59; H13 -4.50 -0.66 4.70; O14 -2.46 -1.52 3.22; C15 3.34 -1.38 4.66; H16 2.72 -1.57 5.55; H17 4.36 -1.77 4.84; H18 3.43 -0.29 4.50; C19 2.76 -2.06 3.45; O20 1.36 -1.59 3.22; C21 2.60 -3.58 3.55; H22 3.59 -4.06 3.69; C23 1.69 -4.08 4.66; C24 1.61 -5.58 4.82; H25 0.91 -5.84 5.62; H26 1.32 -6.08 3.88; H27 2.61 -5.99 5.07; O28 1.09 -3.33 5.41; C29 -1.48 0.76 4.67; O30 -2.39 1.22 5.22; C31 1.02 1.22 4.86; O32 1.63 2.07 5.35; Si(l) 0.77 -1.55 1.62; Si(l) -0.65 0.71 1.75; Si(l) -1.82 -6.45 1.72; Si(l) -0.39 -4.06 1.63; Si(l) -3.53 -4.10 1.49; Si(l) -4.76 -1.75 1.75; Si(l) -1.85 -1.41 1.65; Si(l) 3.67 -1.62 1.71; Si(l) 2.12 -4.10 1.71"}}, "notes": ["On the clean face's lowest proposed path DFT found no saddle, as it only falls towards the products, so there is no top to compare.", "Ru(acac)(CO)2* is bound differently on the clean face (Ru to 3 Ru; C to 1 Ru (×3); O to 1 Ru; C to 3 Ru), so the two faces' values are of unlike states.", "Some of the clean face's values are from a cell of another width.", "Past the top further bonds part, to give Ru(CO)2* + acac* + CH3C(O)CHC(CH2)O*, so the path doesn't end at the equation's products."], "doubts": ["Some of these results are doubtful; see the notes after them."], "notes_on_the_results": {"doubts": ["In rev-vdW-DF2 1 of 3 starts of Ru(CH3C(O)CHC(CH2)O)(acac)(CO)2* didn't stay as they were. The lowest of those became Ru(CO)2* + acac* + CH3C(O)CHC(CH2)O*, 0.44 eV below the given state, which may be short-lived.", "Ru(acac)(CO)2* on the clean face has a ligand that touches its Ru only by another atom than the usual C, which is 2.64 Å away."]}, "run_times": ["a search for a fragment's layers with the learned potential PET-MAD (137 atoms): 3,958 s on 16 vCPUs (AMD EPYC).", "anneals by molecular dynamics, and relaxations with a learned potential, and not DFT, 3 runs (125 to 129 atoms): 94 to 144 s each on one shared H100.", "relaxations with a learned potential, and not DFT, 3 runs (125 to 129 atoms): 2 to 5 s each on one shared H100.", "rev-vdW-DF2 relaxation of a slab in our DFT code, 19 runs (125 to 129 atoms): 85 to 1,131 s each on 16 vCPUs (AMD EPYC, Intel Xeon).", "rev-vdW-DF2 single point on a slab in our DFT code, with a search for lower electronic states, 3 runs (125 atoms): 75 to 2,679 s each on 16 vCPUs (Intel Xeon).", "a search for a fragment's poses with the learned potential PET-MAD (157 atoms): 1,950 s on 16 vCPUs (AMD EPYC).", "a search for a step's saddles with the learned potential PET-MAD (157 atoms): 5,189 s on 16 vCPUs (Intel Xeon).", "rev-vdW-DF2 search for a saddle and its ends in our DFT code, with the learned potential PET-MAD choosing the steps (157 atoms): 3,197 s on 16 vCPUs (AMD EPYC).", "r²SCAN+rVV10 single point on a slab in our DFT code, with a search for lower electronic states, 2 runs (125 to 157 atoms): 830 to 1,232 s each on 16 vCPUs (Intel Xeon).", "optB88-vdW single point on a slab in our DFT code, with a search for lower electronic states, 2 runs (125 to 157 atoms): 233 to 339 s each on 16 vCPUs (Intel Xeon).", "RPBE single point on a slab in our DFT code, with a search for lower electronic states, 2 runs (125 to 157 atoms): 90 to 264 s each on 16 vCPUs (AMD EPYC, Intel Xeon).", "a run of our DFT code that needed more memory (157 atoms): 294 s on 16 vCPUs (AMD EPYC).", "rev-vdW-DF2 single point on a slab in our DFT code, with a search for lower electronic states (157 atoms): 607 s on 32 vCPUs (Intel Xeon).", "rev-vdW-DF2 force constants of an adsorbate by finite differences in our DFT code, 6 runs (157 atoms): 1,393 to 5,334 s each on 16 vCPUs (AMD EPYC, Intel Xeon)."]}